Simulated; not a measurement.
{"formula": "NiTeSe3", "space_group": "C2/m", "property": "Bader charges", "method": {"name": "r²SCAN, with Bader's analysis of the density", "program": "our DFT code", "known_error": "In our tests on over 100 crystals, our DFT code's and VASP's mean charges of an element differed by 0.01 e in the median, and by about 0.3 e at most, in perchlorates, where our DFT code's match a calculation with all the electrons."}, "notes": ["Sites are numbered by element in the order of the structure's list, and are given only where an element's atoms differ by 0.05 e or more.", "A Bader charge is not an oxidation state: in a salt it's usually smaller, and in an alloy it also counts how the atoms share the space.", "Our own script averages the atoms' charges, and gives any maximum of the density on a bond between two like atoms of a non-metal or metalloid to those atoms.", "Electrons between the atoms, as in an electride, count as an atom's unless the density has a maximum there.", "The values leave out spin–orbit coupling."], "values": {"mean_charges_e": {"Ni": 0.41, "Te": 0.52, "Se": -0.31}, "charges_of_unlike_sites_e": {"Se1": -0.25, "Se2": -0.37, "Se3": -0.31}, "mean_basin_volumes_Å3": {"Ni": 12.7, "Te": 27.7, "Se": 26.6}}, "structure": {"cell": {"a": 16.725, "b": 4.032, "c": 7.192, "beta": 97.56}, "sites": [["Ni", "4i", 0.1701, 0, 0.3882], ["Te", "4i", 0.4266, 0, 0.1281], ["Se", "4i", 0.0297, 0, 0.354], ["Se", "4i", 0.1652, 0, 0.0574], ["Se", "4i", 0.3119, 0, 0.4462]], "relaxed_in": "r²SCAN", "starting_structure": "a calculated one from the Alexandria database"}, "ground_state": {"method": "r²SCAN", "program": "our DFT code", "energy_above_hull_meV_per_atom": 129, "magnetic_order": "none"}, "run_times": {"this_property": ["Our DFT code, r²SCAN single point with Bader charges (10 atoms, 450 k-points): 26 s on 16 vCPUs (Intel Xeon)."]}}